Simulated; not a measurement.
{"formula": "TlBiF4", "space_group": "P2_1/m", "property": "band gap", "method": {"name": "HSE06, without phonons or spin–orbit coupling, but for the values that name the coupling", "program": "dft", "known_error": "In our tests on ten halides of Tl or Pb, HSE06 without spin–orbit coupling missed the measured gap by 0.3 eV on average, either way."}, "notes": ["HSE06's band edges were sought on its k-mesh, at points where the ground state's bands lie at or near their edges, and where its own levels pointed to a narrower gap. So a place that symmetry doesn't fix is usually taken from those bands, and is only rough.", "The change that spin–orbit coupling makes to the gap is from HSE06 made self-consistent with it.", "In our tests on five halides of Tl or Pb, HSE06's gap with the coupling was 0.4 to 1.0 eV narrower than the measured one.", "Coordinates of k are in the reciprocal axes of the conventional cell."], "structure": {"cell": {"a": 6.321, "b": 3.726, "c": 8.386, "beta": 97.01}, "sites": [["Tl", "2e", 0.2464, 0.25, 0.1037], ["Bi", "2e", 0.2608, 0.25, 0.6112], ["F", "2e", 0.4714, 0.25, 0.8502], ["F", "2e", 0.4804, 0.25, 0.3872], ["F", "2e", 0.8448, 0.25, 0.2485], ["F", "2e", 0.8786, 0.25, 0.5767]], "relaxed_in": "r²SCAN", "starting_structure": "a calculated one from the Materials Project"}, "values": {"band_gap_eV": 4.75, "gap_type": "indirect", "valence_top_at": "near k = (0, 0.33, 0.44)", "conduction_bottom_at": "near k = (0.5, 0.48, −0.06)", "least_direct_gap_eV": 4.98, "least_direct_gap_at": "near k = (0.04, 0.43, 0)", "band_gap_with_spin_orbit_eV": 4.27, "least_direct_gap_with_spin_orbit_eV": 4.76}, "ground_state": {"method": "r²SCAN", "program": "dft", "energy_above_hull_meV_per_atom": 0, "band_gap_eV": 4.21, "band_gap_with_spin_orbit_eV": 3.7, "magnetic_order": "none"}, "run_times": {"this_property": ["HSE06 single point with band energies, 2 runs (12 atoms, 30 k-points): 14 s (bands at 5 k-points) and 17 s (bands at 9 k-points) on 16 vCPUs (AMD EPYC).", "HSE06+SOC single point with band energies (12 atoms, 30 k-points, bands at 5 k-points): 1.8 min on 16 vCPUs (Intel Xeon 6975P-C).", "Together these used 37 vCPU-minutes."]}}